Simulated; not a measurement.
{"formula": "Bi3(TeO6)(BO3)", "space_group": "P6_3", "property": "point defect", "of": {"defect": "Co on Te's site"}, "method": {"name": "DD-RSH-CAM supercell at one k-point, with the atoms held where r²SCAN left them after a search in PBEsol, and corrected for its size", "program": "VASP 6.6.1, with our DFT code for the band gap and the permittivities, and pydefect 0.10.1 for the correction", "known_error": "Only four levels of V to Ni in semiconductors were checked, which were 0.5 eV from measured ones on average and up to 1.2."}, "notes": ["Charges from +3 to −4 were calculated, in a supercell of 84 atoms whose images lie 10.6 Å apart. There, at one mean-value k-point, away from Γ, VASP relaxed 38 defect structures with PBEsol, and then, with r²SCAN, the best at each charge that the defect held. A relaxation stops, often at its first step in the second functional, once it is predicted to gain under 4 meV more in the first or 8 meV in the second, and that gain is counted. One that runs out of steps may have up to 50 meV left. The size correction (after Kumagai and Oba) uses a static permittivity of 18 to 44 by axis.", "The remaining notes are on the crystal's structure and ground state.", "With spin–orbit coupling a gap in r²SCAN is usually too narrow, so it needn't be nearer the real one than the gap without."], "caution": "Some of these results are doubtful; see the notes after them.", "structure": {"cell": {"a": 8.798, "c": 5.87}, "sites": [["Bi", "6c", 0.0491, 0.3466, 0], ["B", "2a", 0, 0, 0.1851], ["Te", "2b", "1/3", "2/3", 0.5275], ["O", "6c", 0.079, 0.1799, 0.6798], ["O", "6c", 0.1249, 0.5842, 0.7161], ["O", "6c", 0.2141, 0.7538, 0.3395]], "relaxed_in": "r²SCAN", "starting_structure": "a measured one from the Crystallography Open Database"}, "values": {"host_band_gap_eV": 4.84, "stable_charges": [3, 1, -2, -3, -4], "further_charges_may_be_stable": true, "transition_levels": [{"charges": "+3/+1", "above_valence_band_eV": 0.56, "below_conduction_band_eV": 4.28}, {"charges": "+1/-2", "above_valence_band_eV": 1.61, "below_conduction_band_eV": 3.23}, {"charges": "-2/-3", "above_valence_band_eV": 1.7, "below_conduction_band_eV": 3.15}, {"charges": "-3/-4", "above_valence_band_eV": 1.7, "below_conduction_band_eV": 3.15}]}, "ground_state": {"method": "r²SCAN", "program": "our DFT code", "energy_above_hull_meV_per_atom": 0, "magnetic_order": "none"}, "notes_on_the_results": {"notes": ["VASP then ran DD-RSH-CAM on eight of the defect's structures and on the perfect cell, with the atoms held. Those are the states that were stable in r²SCAN or might become so, with any other spin that lay lowest in PBEsol but that neither of the two could hold, and the hybrid hasn't tested any other charge. The valence-band top is the perfect cell's highest level, moved by r²SCAN's step from its k-point to the true top, and the gap of 4.8 eV is DD-RSH-CAM's by our DFT code. These values leave out spin–orbit coupling, which narrows the ground state's gap by 0.45 eV. DD-RSH-CAM's share of exact exchange falls from 100% at short range to 21% at long range, which is the inverse of the crystal's electronic permittivity, and is half way between at 0.4 Å.", "As the Fermi level rises through the gap, the defect's charge goes from +3 to +1, then −2, then −3, then −4. (+3/+1) lies 0.56 eV above the valence-band top and 4.28 eV below the conduction-band bottom. It takes more than one electron at once (negative U), and there the charge +2 lies 0.23 eV higher. (+1/−2) lies 1.61 eV above the valence-band top and 3.23 eV below the conduction-band bottom. It takes more than one electron at once (negative U), and there the charge 0 lies 0.61 eV higher and −1 lies 0.01 eV higher. (−2/−3) lies 1.70 eV above the valence-band top and 3.15 eV below the conduction-band bottom. (−3/−4) lies 1.70 eV above the valence-band top and 3.15 eV below the conduction-band bottom.", "Counting from the valence-band top, the study from r²SCAN's energies, in HSE06's gap of 4.0 eV, has (+3/+2) at 0.20 eV; (+2/+1) at 0.55 eV; (+1/−1) at 0.84 eV; (−1/−2) at 1.31 eV; (−2/−3) at 2.05 eV; (−3/−4) at 3.25 eV. That puts (+3/+2) 3.83 eV, (+2/+1) 3.48 eV, (+1/−1) 3.19 eV, (−1/−2) 2.72 eV, (−2/−3) 1.98 eV and (−3/−4) 0.78 eV below HSE06's conduction-band bottom.", "At a charge of −3, it has 6 O at 1.93 to 1.96 Å, where Te had 6 O at 1.94 Å. At a charge of −4, with three unpaired electrons and 95% of the atoms' spin on one Co, it has 6 O at 2.05 to 2.14 Å, where Te had 6 O at 1.94 Å. At a charge of −2, with one unpaired electron and 63% of the atoms' spin on one Co, it has 6 O at 1.82 to 1.95 Å, where Te had 6 O at 1.94 Å. At a charge of +1, with two unpaired electrons and 65% of the atoms' spin on one Co, it has 6 O at 1.76 to 1.93 Å, where Te had 6 O at 1.94 Å, and lies 0.3 Å off the site, and one O atom has moved 1.0 Å off its site, and two O have formed a bond of 1.43 Å. At a charge of +3, with four unpaired electrons and 47% of the atoms' spin on one Co, it has 6 O at 1.73 to 2.06 Å, where Te had 6 O at 1.94 Å, and lies 0.4 Å off the site, and one O atom has moved 1.0 Å off its site, and two O have formed a bond of 1.34 Å.", "At a charge of +3, DD-RSH-CAM leaves a force of 3.7 eV/Å, net of any in the perfect cell, on an atom, so that state might gain up to some tenths of an eV by relaxing.", "At a charge of −4 at least one starting structure didn't settle, or rearranged the whole cell, and is left out. Where Co has a partly filled d or f shell, its levels are less sure, since its structures and spins come from semilocal functionals, and a hybrid too can misplace such a shell.", "No charge more positive than +3 was calculated, though it may reach one, so a level may be missing. Only the nearest neighbours are listed, so longer bonds may be left out.", "In r²SCAN another spin lay about as low at a charge of +2. The hybrid may not have been run with that spin, so such a charge may be more stable than it seems here.", "The charge −3 is stable by only 0.01 eV, which is within this method's error, so it may not be stable at all. In the study in r²SCAN, the last hole at a charge of +3 is bound hardly more deeply, if at all, than one that traps itself in the perfect crystal, which gains 0.33 eV with its self-interaction avoided. So it may belong or pass to the host, and that charge may not be stable. In the study in r²SCAN, the last electron at a charge of −4 is bound hardly more deeply, if at all, than one that traps itself in the perfect crystal, which gains 0.74 eV with its self-interaction avoided. So it may belong or pass to the host, and that charge may not be stable. In our tests on nine oxides of Zn, Cd or main-group metals, DD-RSH-CAM's gap was always wider than the measured one, by 0.7 eV on average. So this gap may be too wide, and levels may lie nearer one edge or both than is given.", "The remaining notes are on the crystal's structure and ground state.", "Without spin–orbit coupling, a wide gap in r²SCAN of an oxide of Bi is typically within about 10% of the measured edge of absorption."]}, "run_times": {"this_property": ["Our DFT code, r²SCAN DFPT permittivity and Born charges with their ground state (28 atoms, 36 k-points, further k-points of its own for the field's response): 35 s on 16 vCPUs (AMD EPYC).", "Our DFT code, RPA@r²SCAN dielectric matrix at one q-point with its ground state (28 atoms, 2 k-points, 1,642 empty bands, 150 eV screening cutoff): 49 s on 16 vCPUs (AMD EPYC).", "Our DFT code, DD-RSH-CAM single point (28 atoms, 36 k-points): 94 s on 16 vCPUs (AMD EPYC).", "Our DFT code, DD-RSH-CAM's screened stand-in single point with band energies (28 atoms, 36 k-points, bands at 4 k-points): 5.0 min on 16 vCPUs (AMD EPYC).", "Our DFT code, HSE06 single point with band energies (28 atoms, 36 k-points, bands at 4 k-points): 3.6 min on 16 vCPUs (AMD EPYC).", "Our DFT code, r²SCAN single point with band energies (28 atoms, 80 k-points, bands at 4 k-points): 34 s on 4 vCPUs (AMD EPYC).", "Our DFT code, r²SCAN DFPT Γ-point phonons, permittivity and Born charges with their ground state (28 atoms, 36 k-points, further k-points of its own for the field's response): 1.8 min on 16 vCPUs (AMD EPYC).", "pydefect, finite-size charge corrections, 53 runs: 2 to 6 s each on 4 vCPUs, summing to 2.2 min.", "Its runs, timed or not, include those on the perfect crystal, and the semilocal search for the defect's structures."]}}